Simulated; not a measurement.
{"formula": "Al2MoO6", "space_group": "P4_2/mnm", "property": "point defect", "of": {"defect": "C on O's site", "site": ["O", "8j", 0.3019, 0.3019, 0.3338]}, "method": {"name": "HSE06 supercell at one k-point, with the atoms held where r²SCAN left them after a search in PBEsol, and corrected for its size", "program": "VASP 6.6.1, with our DFT code for the band gap and the permittivities, and pydefect 0.10.1 for the correction"}, "notes": ["The remaining notes are on the crystal's structure and ground state.", "The gap in r²SCAN is typically 20 to 30% too narrow, by our tests."], "caution": "Some of these results are doubtful; see the notes after them.", "structure": {"cell": {"a": 4.487, "c": 8.572}, "sites": [["Al", "4e", 0, 0, 0.336], ["Mo", "2a", 0, 0, 0], ["O", "4f", 0.305, 0.305, 0], ["O", "8j", 0.3019, 0.3019, 0.3338]], "relaxed_in": "r²SCAN", "starting_structure": "a calculated one from the Alexandria database"}, "values": {"host_band_gap_eV": 2.21, "stable_charges": null, "transition_levels": [{"charges": "+4/+3", "above_valence_band_eV": null, "below_conduction_band_eV": null}, {"charges": "+3/+2", "above_valence_band_eV": null, "below_conduction_band_eV": null}, {"charges": "+2/+1", "above_valence_band_eV": null, "below_conduction_band_eV": null}, {"charges": "+1/0", "above_valence_band_eV": null, "below_conduction_band_eV": null}]}, "ground_state": {"method": "r²SCAN", "program": "our DFT code", "energy_above_hull_meV_per_atom": 60, "magnetic_order": "none"}, "notes_on_the_results": {"notes": ["Charges from +4 to −2 were calculated, in a supercell of 90 atoms whose images lie 9.7 Å apart. There, at one mean-value k-point, away from Γ, VASP relaxed 24 defect structures with PBEsol, and then, with r²SCAN, the best at each charge that the defect held. A relaxation stops, often at its first step in the second functional, once it is predicted to gain under 4 meV more in the first or 8 meV in the second, and that gain is counted. One that runs out of steps may have up to 50 meV left. The size correction (after Kumagai and Oba) uses a static permittivity of 25. Of two sites it is on the one that is lowest at a charge of −2, by 0.83 eV in PBEsol. Its other charges were started only there, and on another site its levels may differ.", "VASP then ran HSE06 on two of the defect's structures and on the perfect cell, with the atoms held. Those are the states that were stable in r²SCAN or might become so, and the hybrid hasn't tested any other charge. The valence-band top is the perfect cell's highest level, moved by r²SCAN's step from its k-point to the true top, and the gap of 2.2 eV is HSE06's by our DFT code.", "As the Fermi level rises through the gap, the defect's charge seems to go from +4 to +3, then +2, then +1, then 0. (+4/+3) isn't settled: at a charge of +3, not every starting structure settled in the search for a distortion that traps its electron. (+3/+2) isn't settled: at a charge of +3, not every starting structure settled in the search for a distortion that traps its electron. (+2/+1) isn't settled: at a charge of +2, a further electron may well be held like the one before it, but this method can't show by how much. (+1/0) isn't settled: at a charge of +1, a further electron may well be held like the one before it, but this method can't show by how much. It isn't known whether the defect can turn negative.", "Counting from the valence-band top, the study from r²SCAN's energies, in the same gap, has (+4/+3) not settled; (+3/+2) not settled; (+2/+1) not settled; (+1/0) not settled. Not all of that study's levels are settled.", "At a charge of +4, it has 3 O at 1.44 Å, where O had 1 Mo at 1.90 Å and 2 Al at 1.92 Å (of which 2 Al are now 2.31 to 2.59 Å away and 1 Mo is now 3.28 Å away), and lies 1.7 Å off the site.", "In HSE06 some of the charge is in a band at a charge of +3, so that state is left out.", "These further numbers aren't settled. A state at a charge of +3 isn't counted, since some of the charge is in a band. If it is counted, then by HSE06's own states, at +4 and +3, (+4/+3) lies 0.11 eV inside the conduction band. The energy of so spread an electron depends on the cell. At its one k-point, the perfect crystal's lowest empty level lies 0.20 eV above the conduction-band bottom, and the electron gains up to 0.15 eV by exchange with itself.", "No charge more positive than +4 was calculated, though it may reach one, so a level may be missing. Only the nearest neighbours are listed, so longer bonds may be left out."], "on_the_method": {"known_error": "Only two deep acceptors' levels were checked, which were 0.06 and 0.13 eV deeper than measured."}}, "run_times": {"this_property": ["Our DFT code, r²SCAN single point (18 atoms, 75 k-points): 9 s on 4 vCPUs (AMD EPYC).", "Our DFT code, HSE06 single point (18 atoms, 108 k-points): 31 s on 16 vCPUs (AMD EPYC).", "Our DFT code, r²SCAN single point with band energies (18 atoms, 128 k-points, bands at 4 k-points): 13 s on 4 vCPUs (Intel Xeon Platinum 8375C).", "Our DFT code, r²SCAN DFPT Γ-point phonons, permittivity and Born charges with their ground state (18 atoms, 128 k-points, further k-points of its own for the field's response): 5 s on one H100 GPU.", "pydefect, finite-size charge corrections, 29 runs: 2 to 3 s each on 4 vCPUs, summing to 66 s.", "Its runs, timed or not, include those on the perfect crystal, and the semilocal search for the defect's structures."]}}